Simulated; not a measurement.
{"formula": "Ru3Sn7", "space_group": "Im-3m", "property": "relaxed structure and ground state", "method": {"name": "optB86b-vdW", "program": "VASP 6.6.1", "in_general": "The crystal is relaxed with density functional theory in VASP, a plane-wave PAW code, using optB86b-vdW, a nonlocal van der Waals functional, with spin. DFT starts from a learned potential's guess (PET-MAD or PET-OMat) where that lies near the starting structure, and from the starting structure too where the guess goes far. A few collinear magnetic orders are tried wherever a moment survives, and the relaxation keeps the starting symmetry unless such an order lowers it. All this is at 0 K, for perfectly ordered crystals, without zero-point energy, spin–orbit coupling or a Hubbard U. VASP gives the energies, forces and stresses, and our own optimiser moves the atoms and the cell, with the stress corrected for the finite cutoff."}, "values": {"volume_Å3_per_atom": 20.82, "density_g_per_cm3": 9.04, "formation_energy_eV_per_atom": -0.196, "band_gap_eV": 0.0, "magnetic_order": "none"}, "structure": {"cell": {"a": 9.409}, "sites": [["Ru", "12e", 0.345, 0, 0], ["Sn", "12d", 0.25, 0, 0.5], ["Sn", "16f", 0.1608, 0.1608, 0.1608]], "relaxed_in": "optB86b-vdW", "starting_structure": "a measured one from the Crystallography Open Database", "before_relaxation": {"space_group": "Im-3m", "cell": {"a": 9.353}, "sites": [["Ru", "12e", 0.3451, 0, 0], ["Sn", "12d", 0.25, 0, 0.5], ["Sn", "16f", 0.1611, 0.1611, 0.1611]]}}, "measured": ["Measured at an unlisted temperature: a = 9.353 Å (Eriksson and Lanner, Acta Crystallographica E, 2001; COD 2200583). The relaxed volume is 1.8% larger. In the measured cell, the relaxed fractional coordinates put every atom within 0.01 Å of its measured place."], "notes_on_the_results": {"notes": ["Relaxed Ru₃Sn₇: space group Im-3m, 20 atoms in the primitive cell, 20.82 Å³ per atom, 9.04 g/cm³", "Neighbours: Ru has 8 Sn (4 at 2.75 and 4 at 2.77 Å) and 1 Ru at 2.92 Å. Sn1 has 4 Ru at 2.77 Å and 4 Sn at 3.33 Å. Sn2 has 3 Ru at 2.75 Å and 4 Sn (1 at 2.91 and 3 at 3.03 Å).", "Formation energy: −0.196 eV per atom, from hcp Ru (space group P6_3/mmc) and white Sn (space group I4_1/amd; optB86b-vdW puts this form 23 meV per atom lower than grey Sn).", "Magnetism: no moments. No lower state came from starting with parallel spins.", "Band gap (optB86b-vdW): none, so it is a metal. The density of states at the Fermi level, averaged over about 0.1 eV, is 0.41 per eV per atom."]}, "run_times": {"this_calculation": ["VASP, optB86b-vdW single point, 5 runs (20 atoms): from 1.8 min (3×3×3 k-mesh, spin-polarised, light settings) to 3.1 min (4×4×4 k-mesh, spin-polarised, light settings) on 32 vCPUs (AMD EPYC), summing to 12 min.", "The learned potential PET-OMat, finite-difference Hessian to precondition DFT's relaxation (20 atoms): 8 s on 4 vCPUs (Intel Xeon).", "VASP, optB86b-vdW relaxation (20 atoms, 3×3×3 k-mesh, 3 steps): 3.8 min on 32 vCPUs (Intel Xeon).", "VASP, optB86b-vdW single point with band energies (20 atoms, 5×5×5 k-mesh, bands at 32 k-points): 7.9 min on 32 vCPUs (AMD EPYC).", "Together these used 13 vCPU-hours."]}}